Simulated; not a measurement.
{"formula": "BaMnBiF", "space_group": "P4/nmm", "property": "orbital make-up of the electronic states", "method": {"name": "r²SCAN+rVV10, with Löwdin's projections of the states", "program": "our DFT code", "known_error": "In our tests on 61 crystals, our DFT code and VASP agreed within 0.05 eV on a centre and 1 point on a share nine times in ten, but another choice of orbitals often changes a share by 10 to 60% of itself, and typically moves a centre by 0.1 eV, or by 0.3 for an early metal's d and 0.7 for a metal's p."}, "notes": ["Our DFT code projects the states on free atoms' orbitals, made orthogonal by Löwdin's method, and our own script averages over energy, so counts and shares are approximate.", "A shell's centre is the mean energy of the middle 80% of its filled states, over all its element's atoms, and its marks are the means around their 10% and 90% points. Its count includes its share of the bonds, so a formally empty shell has one too.", "What a shell has below the lowest energy that is counted, as in the 2s bands of N, O and F, is left out, so its count can be short.", "Energies are from the valence-band top, and states are counted down to −12 eV, or −17 for Ba 5p and Bi 6s. A shell may have gaps between its marks, so its centre is a mean and needn't be a level. Weight in a distant band can pull a mark far out, and the centre too.", "The shares of the highest filled and the lowest empty state are means over any states that are degenerate with them. Those within 0.3 eV can differ, since a flatter band nearby can outweigh that state.", "The rest of the states lies in shells that aren't named, such as most elements' outer s, or in no orbital, as between the atoms. Most metals' empty p shells aren't projected on, so their neighbours' counts and shares take in part of that weight.", "The empty d shell of Ba is projected on for the shares, and not for the counts.", "The d shell of Ba is wide enough to take in part of the neighbours' states, so its weight in the filled states can be too high.", "These states are calculated without spin–orbit coupling, which would split Ba 5p and Bi 6p.", "The remaining notes are on the crystal's structure and ground state.", "Without spin–orbit coupling, the gap in r²SCAN+rVV10 of a compound of Pb, Bi or Po can be far wider than the real one, as it is in PbTe and Bi₂Te₃.", "With spin–orbit coupling a gap in r²SCAN+rVV10 is usually too narrow, so it needn't be nearer the real one than the gap without.", "r²SCAN+rVV10 can choose the wrong magnetic order, or give one to a crystal that really has none."], "structure": {"origin_choice": 2, "cell": {"a": 4.526, "c": 9.79}, "sites": [["Ba", "2c", 0.25, 0.25, 0.358], ["Mn", "2a", 0.75, 0.25, 0], ["Bi", "2c", 0.25, 0.25, 0.8259], ["F", "2b", 0.75, 0.25, 0.5]], "relaxed_in": "r²SCAN+rVV10", "starting_structure": "a calculated one from the Open Quantum Materials Database"}, "values": {"filled_shells": {"Ba 5p": {"electrons_per_atom": 6.0, "centre_eV": -13.49, "lower_mark_eV": -13.7, "upper_mark_eV": -12.6}, "Mn 3d": {"electrons_per_atom": 5.5, "centre_eV": -3.26, "lower_mark_eV": -3.9, "upper_mark_eV": -1.3}, "Bi 6s": {"electrons_per_atom": 1.8, "centre_eV": -10.58, "lower_mark_eV": -11.0, "upper_mark_eV": -8.5}, "Bi 6p": {"electrons_per_atom": 4.5, "centre_eV": -1.98, "lower_mark_eV": -3.9, "upper_mark_eV": -0.6}, "F 2p": {"electrons_per_atom": 5.7, "centre_eV": -5.97, "lower_mark_eV": -6.2, "upper_mark_eV": -5.7}}, "shares_within_0.3_eV_of_the_valence_band_top_percent": {"Bi 6p": 54, "Mn 3d": 33, "Ba 5d": 7, "F 2p": 1, "the rest": 5}, "shares_within_0.3_eV_of_the_conduction_band_bottom_percent": {"Mn 3d": 64, "Ba 5d": 16, "Bi 6p": 2, "F 2p": 1, "the rest": 17}, "shares_of_the_highest_filled_state_percent": {"Bi 6p": 55, "Mn 3d": 34, "Ba 5d": 7, "F 2p": 1, "the rest": 3}, "shares_of_the_lowest_empty_state_percent": {"Mn 3d": 60, "Ba 5d": 19, "F 2p": 2, "the rest": 19}}, "ground_state": {"method": "r²SCAN+rVV10", "program": "our DFT code", "energy_above_hull_meV_per_atom": 0, "magnetic_order": "antiferromagnetic"}, "notes_on_the_results": {"notes": ["The highest energy at which Ba 5p holds most of the states is −13.26 eV, and the next band begins 2.05 eV above that."]}, "run_times": {"this_property": ["Our DFT code, r²SCAN+rVV10 single point with density of states, 2 runs (16 atoms, 108 k-points, 432-point k-mesh for the density of states, spin-polarised): 31 to 35 s each on 16 vCPUs (AMD EPYC).", "Of these, the runs added for the analysis of the shells (methods run: r²SCAN+rVV10) used 8.3 vCPU-minutes.", "Of these, the runs added for the analysis of the band edges (methods run: r²SCAN+rVV10) used 9.3 vCPU-minutes.", "A calculation may also rest on runs that weren't added for it."]}}